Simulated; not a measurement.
{"material": "amorphous SiO₂/largely crystalline HfO₂ with an oxide layer of Tl", "family": "dipole layers between amorphous silica and largely crystalline hafnia", "design": {"dopant": "Tl", "codopant": null, "share": 50}, "added_cations_1e14_per_cm2": {"Tl": 7.26}, "method": "Learned potentials made this structure. NEP89 quenched the two films, and PET-MAD relaxed them, and then, with every mass set to 25 u, melted the middle of the stack at 5000 K, held it at 3200 K for 4.5 ps, cooled it to 1400 K in 9 ps and then to 100 K, and relaxed it. r²SCAN at 500 eV (PAW, Γ point, dipole correction) then relaxed it for up to 12 steps, towards 0.12 eV/Å. Atoms tagged 0 stayed where the potentials put them, and those tagged 2 moved as one body. The undoped stacks' and crystalline oxides' values were calculated beforehand in the DFT code, with the same PAW files. A threshold shift is the vacuum step of a blank, which is the same stack with a layer of HfO₂, less this stack's.", "check_against_measurements": "This method missed its check: for six elements, differences between mean shifts were 0.32 V off, where 0.25 was allowed and predicting no change gives 0.44. That supports a large change's direction, and not its size. The other quantities are unchecked. No measured shift was compared for Tl.", "limits": "There is no silicon channel, gate metal or fixed charge, and the layer was put at the interface by hand. The potentials have no explicit long-range electrostatics. PET-MAD's energies favour large dipoles more than r²SCAN's do, so it probably exaggerates differences between layers. The slab's free faces can set its gap. The melt's height is fixed by an assumed volume for each oxide, which the added thickness mostly repeats.", "note": "This is one small glass. Its step scatters from glass to glass by 0.6 to 1.2 V, depending on the layer, so only the mean of many is a prediction. A state's shares are as the DFT code divides it among the atoms, and another division would give other shares.", "zero_of_the_shifts": "The blank only adds HfO₂ to HfO₂, which should shift nothing, yet its vacuum step lies 0.26 ± 0.05 V from that of the stack with no layer, for an unknown cause. So the zero of these shifts is unsure by about that much, and those from the blank were mostly more negative than the measured ones.", "threshold_shift_of_all_cells_V": {"mean": -1.111, "standard_error": 0.082, "cells": 122, "mean_from_the_stack_with_no_layer": -0.859}, "r2SCAN": {"vacuum_step_hafnia_less_silica_eV": 2.273, "slab_gap_eV": 0.926, "highest_filled_state_shares": {"O": 0.57, "Si": 0.02, "Hf": 0.03, "Tl": 0.38}, "lowest_empty_state_shares": {"O": 0.36, "Si": 0.04, "Hf": 0.0, "Tl": 0.59}, "threshold_shift_V": -4.128, "largest_force_left_eV_per_angstrom": 0.118, "dopants": {"Tl": {"effective_coordination_number": 2.33, "oxygen_bond_angstrom": 2.48, "share_of_its_oxygens_on_Si": 0.5, "share_of_its_oxygens_on_Hf": 0.5}}, "Si_O_Si_bridges": 45, "oxygens_on_one_Si": 6, "O_O_bonds": 0}, "structure_from_the_learned_potentials": {"cell_angstrom": [10.5, 10.5, 29.0], "elements": "O O O O O O O O O O Si O O Si O Si O Si Si Si O O Si O Si Si O O O O O O O O O Si Si Si Si O O O O Si Si Si Si O O O O O O Si O Si Si Si O Si Si O O O Si O O O O O O O Hf O O Hf O O O Hf Hf O Hf O Hf Hf Hf Hf O Hf O O Hf O O O Hf Hf Hf O O O O O O O O O O O O Hf Hf O Hf Hf O O O Hf O O Hf O O O O O Hf O O O O O O Hf O O Hf O O O O Hf Tl Tl Tl O Tl Tl O O O Tl Tl Tl", "tags": "000000101001100110010111001110000001011111110011010100101011101010111111111211222211112211212122112222211112221211221211111121212122122122112222111111111111", "positions_angstrom": [[5.554, 1.892, 6.159], [6.562, 4.452, 5.65], [10.26, 9.547, 7.596], [0.335, 1.472, 8.715], [4.855, 10.169, 7.523], [3.696, 0.195, 5.182], [1.216, 5.451, 10.31], [0.95, 10.071, 5.269], [3.685, 4.462, 17.518], [6.982, 8.707, 7.624], [5.445, 3.518, 6.453], [2.31, 0.187, 12.025], [3.158, 2.51, 12.841], [2.313, 3.588, 6.086], [0.058, 5.784, 7.862], [3.371, 7.687, 9.45], [2.439, 5.096, 12.632], [0.138, 5.9, 6.247], [1.889, 1.726, 8.318], [2.36, 10.414, 10.456], [4.656, 7.613, 8.428], [1.984, 7.337, 8.667], [2.743, 4.518, 16.139], [8.056, 3.575, 9.375], [2.177, 0.62, 5.643], [10.296, 10.442, 8.925], [8.97, 1.678, 11.362], [4.799, 0.606, 11.862], [7.375, 3.716, 11.879], [8.821, 9.131, 5.566], [3.919, 3.954, 5.995], [5.776, 3.847, 8.043], [0.394, 7.495, 5.897], [2.238, 0.575, 7.251], [6.264, 9.827, 5.383], [6.044, 0.255, 10.954], [7.304, 8.705, 6.011], [3.525, 0.913, 12.89], [0.662, 6.516, 9.188], [1.392, 7.537, 11.89], [8.856, 10.378, 9.62], [6.304, 5.368, 10.174], [3.332, 9.209, 9.997], [2.181, 6.161, 11.464], [7.601, 5.665, 6.093], [6.919, 4.729, 8.847], [8.793, 0.013, 11.267], [7.313, 10.22, 11.852], [7.612, 5.646, 7.715], [3.534, 6.644, 10.686], [9.173, 5.46, 5.646], [6.571, 1.65, 10.269], [2.057, 3.175, 7.634], [10.387, 9.056, 6.053], [0.918, 9.897, 9.932], [5.102, 0.3, 6.039], [6.297, 5.014, 11.822], [5.566, 8.991, 8.389], [1.66, 3.296, 16.349], [3.584, 4.028, 13.19], [7.765, 2.639, 10.749], [7.103, 7.134, 5.556], [6.716, 6.192, 12.731], [1.957, 2.213, 5.22], [10.273, 7.829, 11.621], [1.336, 4.87, 5.736], [5.884, 9.597, 9.842], [9.463, 6.875, 12.58], [3.766, 0.313, 14.313], [10.095, 7.451, 9.989], [2.712, 1.326, 9.65], [9.786, 9.406, 11.905], [4.91, 2.993, 18.554], [6.505, 1.715, 18.183], [8.403, 6.959, 20.165], [1.381, 7.219, 22.285], [3.153, 1.923, 18.277], [6.574, 4.221, 18.086], [8.381, 5.853, 23.761], [10.131, 4.554, 23.39], [4.884, 1.97, 22.288], [4.884, 5.85, 23.757], [10.158, 5.528, 19.655], [8.382, 1.697, 20.066], [1.258, 2.899, 18.309], [8.408, 8.275, 18.614], [6.629, 9.802, 23.387], [6.634, 4.557, 23.388], [10.131, 6.938, 18.186], [6.626, 0.33, 19.655], [6.63, 8.33, 21.995], [1.572, 4.468, 19.584], [1.38, 1.968, 22.289], [2.752, 9.682, 18.013], [1.38, 8.659, 23.81], [8.379, 0.601, 23.764], [4.999, 8.275, 18.161], [10.102, 0.343, 19.691], [10.129, 9.804, 23.388], [3.132, 3.079, 22.004], [10.132, 3.08, 22.002], [8.378, 8.659, 23.807], [4.885, 3.41, 23.814], [4.836, 9.74, 19.626], [10.102, 9.418, 18.145], [4.941, 6.954, 20.131], [4.822, 4.435, 19.931], [4.878, 0.6, 23.76], [10.131, 8.33, 21.998], [3.131, 8.331, 21.998], [6.851, 9.491, 18.079], [8.381, 7.218, 22.283], [3.215, 5.728, 19.639], [1.386, 6.939, 20.162], [4.88, 7.218, 22.283], [3.132, 4.554, 23.39], [4.847, 8.651, 16.286], [1.382, 5.849, 23.758], [3.147, 7.173, 18.266], [6.63, 5.602, 19.656], [8.37, 4.476, 19.849], [1.313, 1.702, 20.108], [1.368, 8.325, 18.594], [1.946, 5.885, 15.953], [8.382, 3.411, 23.814], [8.388, 9.665, 20.064], [10.128, 5.801, 21.802], [8.346, 2.99, 16.3], [8.381, 1.967, 22.29], [10.094, 4.194, 18.094], [1.381, 3.408, 23.818], [3.124, 0.552, 21.803], [6.716, 6.983, 18.155], [3.131, 5.803, 21.804], [10.127, 0.552, 21.805], [3.078, 0.368, 19.628], [4.881, 8.658, 23.811], [6.628, 0.552, 21.804], [8.32, 3.003, 18.283], [4.886, 1.706, 20.186], [1.378, 0.599, 23.762], [6.633, 5.802, 21.8], [6.634, 3.081, 22.001], [3.13, 9.805, 23.388], [9.902, 1.485, 15.452], [2.624, 8.827, 15.397], [8.9, 2.54, 7.165], [1.329, 9.664, 20.081], [10.162, 5.675, 16.019], [9.902, 4.562, 12.972], [4.898, 4.335, 12.299], [10.137, 1.651, 18.093], [3.712, 4.218, 14.794], [5.991, 0.111, 15.512], [6.773, 4.674, 15.592], [7.654, 7.811, 14.02]]}, "structure_after_r2SCAN": {"cell_angstrom": [10.5, 10.5, 29.0], "elements": "O O O O O O O O O O Si O O Si O Si O Si Si Si O O Si O Si Si O O O O O O O O O Si Si Si Si O O O O Si Si Si Si O O O O O O Si O Si Si Si O Si Si O O O Si O O O O O O O Hf O O Hf O O O Hf Hf O Hf O Hf Hf Hf Hf O Hf O O Hf O O O Hf Hf Hf O O O O O O O O O O O O Hf Hf O Hf Hf O O O Hf O O Hf O O O O O Hf O O O O O O Hf O O Hf O O O O Hf Tl Tl Tl O Tl Tl O O O Tl Tl Tl", "tags": "000000101001100110010111001110000001011111110011010100101011101010111111111211222211112211212122112222211112221211221211111121212122122122112222111111111111", "positions_angstrom": [[5.554, 1.892, 6.159], [6.562, 4.452, 5.65], [10.26, 9.547, 7.596], [0.335, 1.472, 8.715], [4.855, 10.169, 7.523], [3.696, 0.195, 5.182], [1.194, 5.463, 10.271], [0.95, 10.071, 5.269], [3.84, 4.568, 17.323], [6.982, 8.707, 7.624], [5.445, 3.518, 6.453], [2.293, 0.192, 12.019], [3.132, 2.523, 12.728], [2.313, 3.588, 6.086], [0.058, 5.784, 7.862], [3.356, 7.696, 9.442], [2.416, 5.077, 12.582], [0.138, 5.9, 6.247], [1.889, 1.726, 8.318], [2.374, 10.424, 10.454], [4.656, 7.613, 8.428], [1.976, 7.358, 8.635], [2.887, 4.596, 15.969], [8.048, 3.582, 9.38], [2.177, 0.62, 5.643], [10.296, 10.442, 8.925], [8.951, 1.71, 11.375], [4.748, 0.594, 11.778], [7.37, 3.828, 11.867], [8.821, 9.131, 5.566], [3.919, 3.954, 5.995], [5.776, 3.847, 8.043], [0.394, 7.495, 5.897], [2.238, 0.575, 7.251], [6.264, 9.827, 5.383], [6.042, 0.278, 10.946], [7.304, 8.705, 6.011], [3.52, 0.944, 12.855], [0.652, 6.545, 9.179], [1.322, 7.517, 11.877], [8.855, 10.42, 9.61], [6.296, 5.424, 10.117], [3.343, 9.223, 9.971], [2.132, 6.161, 11.451], [7.601, 5.665, 6.093], [6.919, 4.729, 8.847], [8.785, 0.041, 11.271], [7.304, 10.243, 11.839], [7.612, 5.646, 7.715], [3.486, 6.66, 10.676], [9.173, 5.46, 5.646], [6.564, 1.698, 10.3], [2.057, 3.175, 7.634], [10.387, 9.056, 6.053], [0.94, 9.906, 9.902], [5.102, 0.3, 6.039], [6.238, 5.098, 11.767], [5.566, 8.991, 8.389], [1.797, 3.387, 16.155], [3.602, 4.027, 13.074], [7.75, 2.691, 10.797], [7.103, 7.134, 5.556], [6.49, 6.362, 12.613], [1.957, 2.213, 5.22], [10.202, 7.814, 11.603], [1.336, 4.87, 5.736], [5.913, 9.632, 9.812], [9.343, 6.849, 12.486], [3.834, 0.402, 14.275], [10.079, 7.492, 9.941], [2.726, 1.333, 9.634], [9.781, 9.419, 11.861], [5.067, 3.115, 18.355], [6.662, 1.842, 17.954], [8.573, 7.081, 19.94], [1.545, 7.346, 22.074], [3.313, 2.049, 18.084], [6.737, 4.353, 17.875], [8.545, 5.98, 23.55], [10.295, 4.681, 23.179], [5.048, 2.097, 22.077], [5.048, 5.977, 23.546], [10.315, 5.66, 19.461], [8.543, 1.824, 19.838], [1.412, 3.017, 18.119], [8.567, 8.409, 18.411], [6.793, 9.93, 23.176], [6.798, 4.684, 23.177], [10.299, 7.054, 17.959], [6.789, 0.462, 19.449], [6.794, 8.457, 21.784], [1.732, 4.591, 19.375], [1.544, 2.095, 22.078], [2.947, 9.787, 17.818], [1.544, 8.786, 23.599], [8.543, 0.728, 23.553], [5.147, 8.383, 18.002], [10.265, 0.459, 19.495], [10.293, 9.931, 23.177], [3.296, 3.206, 21.792], [10.295, 3.207, 21.791], [8.542, 8.786, 23.596], [5.049, 3.537, 23.603], [5.007, 9.867, 19.429], [10.269, 9.543, 17.944], [5.108, 7.085, 19.899], [4.986, 4.559, 19.726], [5.042, 0.728, 23.549], [10.295, 8.457, 21.787], [3.295, 8.458, 21.787], [7.009, 9.626, 17.859], [8.545, 7.345, 22.072], [3.372, 5.839, 19.453], [1.532, 7.061, 19.948], [5.044, 7.345, 22.072], [3.296, 4.681, 23.179], [5.011, 8.713, 16.093], [1.546, 5.976, 23.547], [3.299, 7.274, 18.064], [6.791, 5.733, 19.458], [8.528, 4.595, 19.639], [1.464, 1.825, 19.887], [1.533, 8.451, 18.408], [2.124, 5.972, 15.727], [8.546, 3.538, 23.603], [8.546, 9.79, 19.85], [10.292, 5.928, 21.591], [8.529, 3.103, 16.092], [8.545, 2.094, 22.078], [10.253, 4.319, 17.894], [1.544, 3.535, 23.606], [3.288, 0.679, 21.592], [6.878, 7.109, 17.948], [3.295, 5.93, 21.592], [10.291, 0.679, 21.593], [3.246, 0.494, 19.428], [5.045, 8.785, 23.6], [6.792, 0.679, 21.592], [8.488, 3.129, 18.11], [5.061, 1.829, 19.967], [1.542, 0.726, 23.551], [6.797, 5.929, 21.589], [6.798, 3.208, 21.789], [3.294, 9.932, 23.177], [9.956, 1.41, 15.383], [2.785, 8.882, 15.298], [8.898, 2.516, 7.267], [1.501, 9.791, 19.876], [10.351, 5.827, 15.864], [9.9, 4.532, 13.099], [4.861, 4.307, 12.099], [10.289, 1.765, 17.882], [3.865, 4.24, 14.643], [6.141, 0.172, 15.399], [6.952, 4.747, 15.479], [7.568, 7.742, 14.1]]}, "run_times": ["melt and quench of 2 cells with the learned potential PET-MAD, 64 runs (156 atoms): 1,839 to 5,260 s each on 4 vCPUs (AMD EPYC, Intel Xeon).", "r²SCAN relaxation, 122 runs (156 atoms): 89 to 1,435 s each on 16 vCPUs (AMD EPYC, Intel Xeon).", "HSE06 single point, 4 runs (156 atoms): 441 to 870 s each on 16 vCPUs (AMD EPYC, Intel Xeon)."]}